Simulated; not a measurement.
{"formula": "Ca2PtAuAl4", "space_group": "Amm2", "property": "Bader charges", "method": {"name": "r²SCAN, with Bader's analysis of the density", "program": "our DFT code", "known_error": "In our tests on over 100 crystals, our DFT code's and VASP's mean charges of an element differed by 0.01 e in the median, and by about 0.3 e at most, in perchlorates, where our DFT code's match a calculation with all the electrons."}, "notes": ["Sites are numbered by element in the order of the structure's list, and are given only where an element's atoms differ by 0.05 e or more.", "A Bader charge is not an oxidation state: in a salt it's usually smaller, and in an alloy it also counts how the atoms share the space.", "Our own script averages the atoms' charges, and gives any maximum of the density on a bond between two like atoms of a non-metal or metalloid to those atoms.", "Electrons between the atoms, as in an electride, count as an atom's unless the density has a maximum there.", "The values leave out spin–orbit coupling."], "values": {"mean_charges_e": {"Ca": 1.37, "Pt": -3.86, "Au": -3.31, "Al": 1.11}, "charges_of_unlike_sites_e": {"Al1": 1.15, "Al2": 1.06}, "mean_basin_volumes_Å3": {"Ca": 14.0, "Pt": 38.4, "Au": 36.9, "Al": 14.4}}, "structure": {"cell": {"a": 7.212, "b": 4.236, "c": 10.527}, "sites": [["Ca", "2a", 0, 0, 0], ["Ca", "2b", 0.5, 0, 0.1222], ["Pt", "2a", 0, 0, 0.2765], ["Au", "2b", 0.5, 0, 0.8428], ["Al", "4c", 0.1887, 0, 0.7173], ["Al", "4c", 0.3003, 0, 0.4034]], "relaxed_in": "r²SCAN", "starting_structure": "a calculated one from the Open Quantum Materials Database"}, "ground_state": {"method": "r²SCAN", "program": "our DFT code", "energy_above_hull_meV_per_atom": 26, "magnetic_order": "none"}, "run_times": {"this_property": ["Our DFT code, r²SCAN single point with Bader charges (8 atoms, 576 k-points): 35 s on 4 vCPUs (AMD EPYC)."]}}